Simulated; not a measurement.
{"compound": "Ta(C8H16N2)(C5Me5)(NHtBu)", "formula": "C22H41N3Ta", "g_per_mol": 528.5, "ligands_with_charges_guessed_from_their_bond_lengths": {"C8H16N2": "C=C([N-]C(C)C)[N-]C(C)C, bound by 2 N", "C5Me5": "Cc1c(C)c(C)[c-](C)c1C, bound by 5 C", "NHtBu": "CC(C)(C)[NH-], bound by 1 N"}, "crystal": "The start is a measured structure (at 150 K, Yonke et al., 2012, doi:10.1021/om200961r; COD 4067953). As it's used here, it's in P2_1/c and is made of molecules, with 4 C22H41N3Ta in a primitive cell.", "method": "Plane-wave PAW DFT in VASP 6.6.1, at 520 eV, without spin–orbit coupling. rev-vdW-DF2 relaxed the crystal, with its cell and in its starting symmetry unless a mode at Γ proved clearly unstable, and the free molecule. r²SCAN-D4, r²SCAN+rVV10 and, in all but the dearest crystals, PBE0-D4 are single points on those structures. The compound is taken to stay this crystal and to evaporate whole: melting, other crystal forms, the loss of a ligand and decomposition weren't calculated, so a value doesn't show that it can be sublimed. Each molecule is in a cube that keeps it over 9 Å from its images, with a dipole correction. The crystal's k-mesh is 2×2×1 for its energies, in a primitive cell of 11.0×13.8×15.4 Å, and repeats over at least 10.5 Å for its relaxation. PBE0's exact exchange is cut off at 7 Å in both phases. No larger or smaller molecule was tried in the vapour. Its vibrations weren't calculated, so it has no vapour pressure, and the crystal's stability is untested.", "known_errors": ["In a check against measurements, rev-vdW-DF2 met our marks for enthalpies and temperatures, but missed our mark for changes between like compounds. They're mostly halides, carbonyls, cyclopentadienyls and β-diketonates, with no amide or alkoxide. Some vibrations, single points and gases' shapes were redone after its first scores.", "On 69 measured crystals the enthalpy's mean error was 13% in rev-vdW-DF2, 13% in r²SCAN-D4, 19% in r²SCAN+rVV10 and 11% in PBE0-D4, with biases of +8%, +3%, +17% and +3%. Part of that is the measurements', as two of one compound differ by 13% on average, in the 39 that have several. In rev-vdW-DF2 the change between 92 like pairs was off by 14 kJ/mol (81% of its mean size), with the right sign in 40 of the 53 changes of 10 kJ/mol or more.", "On 29, the kelvins at which a measured pressure is reached were off by 8%, 12%, 8% and 12%, in that order of methods, and the pressures by a mean 1.0, 1.6, 1.0 and 1.7 powers of ten. For the 16 metal-organics, hypothetical packings included, log10 of the calculated pressure over the measured one averaged +1.2, +1.9, +0.1 and +2.4, and 9 M(acac)3's entropies of sublimation were 12 to 20% too high, which r²SCAN+rVV10's high enthalpies offset.", "Hypothetical packings were off by 24% in 25 enthalpies and 15% in 6 temperatures, in rev-vdW-DF2. The worst temperature, ZrBr4's, was off by -44%.", "A second DFT program, our DFT code, repeated 44 early crystals' static energies on the same structures. It differed by a mean 1.5% in r²SCAN+rVV10, but was always lower in rev-vdW-DF2: by 4 to 7% for compounds with carbon, and by up to 18% for halides.", "In small crystals, 680 eV (six tested) or finer grids (five) moved the static energies by 0.6% at most. Another 3 Å on the least vacuum and the mesh's least repeat (eleven) moved them by up to 0.3%, or 2% in SbI3. A larger cell for the vibrations moved six crystals' entropies by up to 1.6%, and their lowest optical modes by up to 7%, but in 39 whose first cell had forces of over 0.04 eV/Å it moved the entropy by up to 6%, and in 17 of those a low mode by 10 to 58%. ", "For a random 30 early molecules of over 35 atoms, a longer search of the gas's shapes, from another seed, gained at most 0.6 kJ/mol (0.3% of the static energy). "], "spin": {"net_unpaired_electrons": "1", "about": "The lowest that was found in r²SCAN, for the molecule in its starting shape. It's held in both phases, with the crystal's molecules parallel.", "others_in_kJ_per_mol_above_it": {"3": 297}}, "sublimation": [{"change": "Ta(C8H16N2)(C5Me5)(NHtBu), crystal → Ta(C8H16N2)(C5Me5)(NHtBu), gas", "static_energy_kJ_per_mol": {"rev-vdW-DF2": 132.8, "r²SCAN-D4": 116.6, "r²SCAN+rVV10": 139.9, "PBE0-D4": 107.8, "range": "32.1 kJ/mol, 26% of their mean size"}, "enthalpy_at_298_K_kJ_per_mol_guessed_as_2RT_less": {"rev-vdW-DF2": 127.8, "r²SCAN-D4": 111.7, "r²SCAN+rVV10": 135.0, "PBE0-D4": 102.9, "range": "32.1 kJ/mol, 27% of their mean size"}}], "parts_of_the_first_static_energy_kJ_per_mol": {"parting_the_rigid_molecules_in_rev-vdW-DF2": 138.6, "their_relaxing_in_the_gas_in_rev-vdW-DF2": -5.8, "the_D4_term_of_r²SCAN-D4": 81.0, "the_D4_term_of_PBE0-D4": 125.5}, "in_rev-vdW-DF2": {"mean_bonds_Å": {"measured": {"Ta–N": 2.024, "Ta–C": 2.44}, "relaxed_crystal": {"Ta–N": 2.038, "Ta–C": 2.44}, "gas": {"Ta–N": 2.035, "Ta–C": 2.438}}, "crystal": {"density_g_per_cm3": 1.523, "short_contacts_between_molecules_Å": {"C···H": 2.64, "H···H": 2.25, "C···C": 3.47}, "space_group": "P2_1/c", "hall_symbol": "-P 2ybc", "cell_Å_and_degrees": [11.018, 13.807, 17.304, 90.0, 118.876, 90.0], "fractional_sites": "Ta 0.7342 0.3309 0.7545; N 0.8389 0.2067 0.7932; N 0.5251 0.3025 0.6815; N 0.6227 0.3472 0.8208; C 0.3734 0.3030 0.7510; C 0.4793 0.2201 0.5444; C 0.3177 0.3501 0.5426; C 0.7917 0.3519 0.9782; C 0.5800 0.4582 0.9182; C 0.6654 0.1015 0.8046; C 0.8048 0.0427 0.7339; C 0.9202 0.0705 0.8970; C 0.8605 0.5557 0.8592; C 0.0869 0.3917 0.8923; C 0.6361 0.5531 0.6571; C 0.0067 0.2981 0.7035; C 0.7384 0.4014 0.5591; C 0.4167 0.2682 0.5964; C 0.6393 0.3611 0.9087; C 0.8059 0.1063 0.8070; C 0.4952 0.3182 0.7508; C 0.8570 0.4845 0.7929; C 0.9606 0.4141 0.8063; C 0.7572 0.4855 0.7005; C 0.9243 0.3713 0.7227; C 0.7982 0.4144 0.6567; H 0.3648 0.3143 0.8105; H 0.2821 0.2768 0.6925; H 0.9369 0.2061 0.8006; H 0.5389 0.2730 0.5287; H 0.3971 0.1900 0.4819; H 0.5495 0.1607 0.5825; H 0.2752 0.3871 0.5807; H 0.2302 0.3220 0.4812; H 0.3735 0.4040 0.5246; H 0.8351 0.2816 0.9734; H 0.8531 0.4093 0.9693; H 0.8037 0.3597 0.0450; H 0.5848 0.4637 0.9832; H 0.4714 0.4667 0.8667; H 0.6399 0.5188 0.9120; H 0.6653 0.1462 0.8574; H 0.6418 0.0259 0.8132; H 0.5819 0.1281 0.7410; H 0.7264 0.0694 0.6686; H 0.7808 0.9667 0.7410; H 0.9070 0.0449 0.7367; H 0.0222 0.0719 0.8994; H 0.8999 0.9954 0.9093; H 0.9261 0.1168 0.9507; H 0.9079 0.6245 0.8546; H 0.9223 0.5289 0.9271; H 0.7558 0.5727 0.8483; H 0.1724 0.4422 0.9050; H 0.1254 0.3179 0.8931; H 0.0660 0.3972 0.9483; H 0.5998 0.5778 0.7029; H 0.5478 0.5186 0.6005; H 0.6638 0.6188 0.6325; H 0.9404 0.2396 0.6606; H 0.0895 0.2650 0.7640; H 0.0582 0.3326 0.6694; H 0.7914 0.4488 0.5331; H 0.6275 0.4199 0.5233; H 0.7495 0.3264 0.5419; H 0.3557 0.2123 0.6091; H 0.5814 0.3023 0.9205"}, "gas": {"Ta(C8H16N2)(C5Me5)(NHtBu)": {"search": "The learned potential OrbMol-v2 relaxed 40 shaken starts, with any groups turned, and no other isomer tried. DFT relaxed the shape that it has in the crystal's start, and the potential's lowest. They ended within 0.3 kJ/mol. One ring was then turned halfway to its next atom and it was relaxed again, which gained under 0.3 kJ/mol, if anything.", "ligand_atoms_at_bonding_distance": "Ta has 5 C and 3 N", "dipole_D_in_r²SCAN": 3.97, "structure_Å": "Ta 0.114 0.023 0.097; N 1.608 -0.969 -0.787; N -1.097 0.864 -1.331; N -1.658 -0.959 -0.233; C -3.270 -0.171 -1.954; C 0.219 2.438 -2.670; C -2.101 3.066 -1.878; C -1.518 -3.207 0.732; C -3.600 -1.805 1.058; C 0.436 -1.817 -2.793; C 2.840 -1.105 -2.901; C 2.200 -3.186 -1.646; C 0.780 3.417 0.915; C -1.674 1.886 2.274; C 3.276 1.456 0.877; C -0.531 -0.844 3.482; C 2.458 -1.199 2.478; C -1.177 1.924 -2.324; C -2.427 -2.140 0.125; C 1.759 -1.763 -2.027; C -2.127 -0.085 -1.228; C 0.774 1.983 1.348; C -0.305 1.320 2.035; C 1.918 1.127 1.419; C 0.179 0.050 2.513; C 1.554 -0.056 2.132; H -3.980 -0.980 -1.796; H -3.506 0.560 -2.724; H 2.514 -0.960 -0.309; H 0.161 3.234 -3.428; H 0.850 1.626 -3.063; H 0.714 2.849 -1.777; H -3.081 2.676 -1.566; H -2.257 3.789 -2.695; H -1.658 3.606 -1.026; H -0.726 -3.496 0.024; H -1.033 -2.830 1.645; H -2.097 -4.105 0.995; H -4.249 -2.684 1.205; H -4.209 -0.989 0.643; H -3.226 -1.489 2.045; H -0.356 -2.280 -2.185; H 0.561 -2.410 -3.713; H 0.097 -0.808 -3.072; H 2.543 -0.080 -3.169; H 3.002 -1.678 -3.828; H 3.801 -1.053 -2.360; H 3.151 -3.165 -1.088; H 2.347 -3.808 -2.544; H 1.440 -3.664 -1.009; H 1.012 4.072 1.775; H -0.194 3.733 0.519; H 1.538 3.612 0.143; H -1.706 2.463 3.216; H -2.433 1.092 2.345; H -1.982 2.560 1.461; H 3.211 2.033 -0.058; H 3.871 0.554 0.670; H 3.852 2.058 1.602; H -0.151 -1.875 3.449; H -1.613 -0.878 3.297; H -0.387 -0.474 4.515; H 2.890 -1.067 3.486; H 3.304 -1.287 1.779; H 1.921 -2.159 2.469; H -1.607 1.484 -3.248; H -2.851 -2.559 -0.812"}}}, "run_times": ["r²SCAN single point on a molecule, to choose its spin, in VASP, 2 runs (67 atoms): 107 to 108 s each on 32 vCPUs (Intel Xeon).", "rev-vdW-DF2 relaxation of a crystal and its cell in VASP (268 atoms): 3,015 s on 32 vCPUs (AMD EPYC).", "single points on a crystal, up to r²SCAN+rVV10, in VASP (268 atoms): 1,215 s on 32 vCPUs (AMD EPYC).", "single points on a crystal, up to PBE0, in VASP (268 atoms): 22,434 s on 32 vCPUs (AMD EPYC).", "rev-vdW-DF2 single point on a molecule in its crystal's shape, in VASP (67 atoms): 2,107 s on 32 vCPUs (Intel Xeon).", "a search of a molecule's shapes, with the learned potential OrbMol-v2 (67 atoms): 515 s on 8 vCPUs (AMD EPYC).", "rev-vdW-DF2 relaxation of a molecule in VASP, 3 runs (67 atoms): 975 to 1,758 s each on 32 vCPUs (AMD EPYC, Intel Xeon).", "single points on a molecule, up to r²SCAN+rVV10, in VASP (67 atoms): 1,950 s on 32 vCPUs (Intel Xeon).", "single points on a molecule, up to PBE0, in VASP (67 atoms): 3,995 s on 32 vCPUs (Intel Xeon)."]}